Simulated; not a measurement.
{"material": "amorphous Mg₀.₆Zr₀.₄O₁.₄ on Ga₂AsP", "family": "amorphous insulators on silicon, germanium and other cubic channels", "design": {"channel": "Ga2AsP", "host": "Mg", "guest": "Zr", "share": 0.4, "nitrogen": 0}, "what": "one cell of amorphous Mg₀.₆Zr₀.₄O₁.₄", "formula": "Mg28Zr19O66", "method": "Quenched from the melt with the learned potential PET-MAD, which also gave the vibrations, and relaxed with its cell in r²SCAN (our DFT code). The gap with vibrations is from one snapshot, so its difference from the gap at rest is noisy. A gap is at Γ. It passes over one filled level for every 20 anions, and up to as many empty ones that are spread over fewer than ten atoms. The optical permittivity is from r²SCAN in VASP.", "check_against_measurements": {"summary": "This method failed its check, against internal photoemission from one group on 12 channels and photoemission from seven groups on silicon. Between channels, a change in the insulator's conduction edge over the channel's valence edge was 0.68 eV off (root mean square), where 0.5 was allowed and predicting no change gives 0.70. A change of insulator was 0.69 eV off for electrons, against 0.64, and 0.87 for holes, against 0.92. Without silica, both were about twice as far off as predicting no change. Against internal photoemission, the conduction edges of insulators other than silica lay 0.5 eV too low on silicon, on average, and 0.5 eV too high on germanium. Barriers for holes were 0.7 eV too high on average, and Al₂O₃'s and HfO₂'s on silicon 0.9 to 2.3 eV too high. Nine of the alloy channels weren't compared, SiGe among them. The channel's gap, which the barrier for electrons subtracts, is unchecked, as are the density, the permittivity and the bonds.", "properties": {}}, "caveats": ["By our own rule, a cell is partly crystallised if its cations' strongest Bragg peak is over half a perfect crystal's. Glassy ones have 0.15 to 0.4 of it, and some lie between.", "The hybrid's gaps of these glasses can miss those of real films by about 2 eV either way. Silica's is 9.9 eV against a measured 8.9 (Afanas'ev and Stesmans, 2000)."], "quench_ps": 14.1, "partly_crystallised": false, "density_g_cm3": 4.186, "optical_permittivity_zz": 3.728, "gap_ev": {"r2scan": 4.204, "hse06": 5.212, "dielectric_dependent_pbe0": 6.122, "dielectric_dependent_pbe0_with_vibrations": 5.92}, "cations": {"Mg": {"anions_around": 4.679, "median_bond_angstrom": 2.037}, "Zr": {"anions_around": 6.421, "median_bond_angstrom": 2.132}}, "largest_force_left_ev_angstrom": 0.029, "structure_from_learned_potential": {"lattice_angstrom": [[11.154, 0.0, 0.0], [0.0, 11.154, 0.0], [0.0, 0.0, 11.154]], "sites_fractional": [["O", 0.8807, 0.0858, 0.3009], ["O", 0.6217, 0.7373, 0.8091], ["Zr", 0.5131, 0.6613, 0.4916], ["Mg", 0.3741, 0.0399, 0.0444], ["Mg", 0.3079, 0.7625, 0.6584], ["O", 0.5392, 0.0755, 0.1013], ["O", 0.6438, 0.6225, 0.3297], ["Mg", 0.4907, 0.9761, 0.5931], ["Mg", 0.0707, 0.8725, 0.4363], ["O", 0.7915, 0.1825, 0.8894], ["Mg", 0.1757, 0.1553, 0.9548], ["O", 0.3149, 0.6171, 0.5671], ["O", 0.6499, 0.34, 0.443], ["Mg", 0.2572, 0.1022, 0.3835], ["Mg", 0.5379, 0.4455, 0.3067], ["Mg", 0.3912, 0.3787, 0.9487], ["Zr", 0.0733, 0.9983, 0.6669], ["O", 0.9472, 0.9711, 0.5246], ["Mg", 0.2229, 0.9066, 0.8845], ["O", 0.8691, 0.4238, 0.9726], ["O", 0.4935, 0.2266, 0.2906], ["O", 0.699, 0.7287, 0.5322], ["Zr", 0.8374, 0.4692, 0.1515], ["Mg", 0.5206, 0.213, 0.7991], ["O", 0.8819, 0.0101, 0.0537], ["O", 0.4212, 0.5746, 0.361], ["O", 0.905, 0.3435, 0.7125], ["Mg", 0.7327, 0.3461, 0.8787], ["O", 0.0209, 0.8404, 0.1849], ["O", 0.5085, 0.8405, 0.2871], ["O", 0.461, 0.8094, 0.5955], ["O", 0.6549, 0.0929, 0.3908], ["Zr", 0.7596, 0.0864, 0.7327], ["O", 0.2341, 0.7284, 0.1176], ["O", 0.2091, 0.067, 0.7896], ["Zr", 0.7612, 0.2395, 0.3238], ["Mg", 0.5762, 0.2698, 0.1173], ["O", 0.4818, 0.6751, 0.1128], ["O", 0.6858, 0.3944, 0.2131], ["O", 0.6562, 0.2358, 0.6673], ["O", 0.3855, 0.3364, 0.7706], ["O", 0.4006, 0.3347, 0.5036], ["Mg", 0.3451, 0.2715, 0.189], ["Zr", 0.6378, 0.7523, 0.1955], ["O", 0.4528, 0.4064, 0.1377], ["O", 0.7191, 0.592, 0.0421], ["O", 0.8392, 0.509, 0.4921], ["Zr", 0.7314, 0.805, 0.6925], ["Zr", 0.8335, 0.592, 0.8923], ["Mg", 0.059, 0.4278, 0.6886], ["Zr", 0.7827, 0.3725, 0.5875], ["O", 0.0803, 0.5939, 0.6266], ["Zr", 0.1591, 0.639, 0.4658], ["O", 0.16, 0.1233, 0.5523], ["O", 0.1921, 0.9926, 0.0342], ["O", 0.1179, 0.008, 0.3362], ["O", 0.0223, 0.5339, 0.8392], ["Mg", 0.3707, 0.4587, 0.6336], ["Mg", 0.7798, 0.9741, 0.4406], ["O", 0.7914, 0.9281, 0.8238], ["Mg", 0.9596, 0.2321, 0.8428], ["O", 0.5955, 0.0487, 0.853], ["O", 0.1432, 0.4953, 0.3716], ["Zr", 0.184, 0.9037, 0.1974], ["O", 0.2102, 0.2642, 0.3045], ["O", 0.1321, 0.2961, 0.8206], ["O", 0.0366, 0.2436, 0.0182], ["O", 0.2242, 0.7778, 0.3526], ["O", 0.9154, 0.3222, 0.2421], ["Zr", 0.0603, 0.7037, 0.7635], ["O", 0.248, 0.4997, 0.9771], ["Mg", 0.998, 0.1211, 0.4313], ["Mg", 0.881, 0.9323, 0.2113], ["Mg", 0.5562, 0.5209, 0.0517], ["Zr", 0.0895, 0.4227, 0.9668], ["O", 0.9413, 0.0999, 0.7304], ["O", 0.2005, 0.3718, 0.6045], ["Mg", 0.9254, 0.8868, 0.9379], ["Zr", 0.3404, 0.673, 0.9767], ["O", 0.041, 0.494, 0.1267], ["Mg", 0.3628, 0.7001, 0.2527], ["O", 0.953, 0.7135, 0.9678], ["Mg", 0.0804, 0.3811, 0.2584], ["O", 0.8737, 0.7047, 0.7393], ["O", 0.054, 0.8852, 0.8179], ["O", 0.1492, 0.8315, 0.6066], ["Mg", 0.9225, 0.1698, 0.1312], ["Zr", 0.509, 0.0296, 0.281], ["O", 0.8737, 0.6238, 0.2302], ["Mg", 0.573, 0.5704, 0.7753], ["O", 0.3902, 0.8668, 0.947], ["O", 0.241, 0.7285, 0.8231], ["Zr", 0.8229, 0.6624, 0.4054], ["O", 0.3274, 0.2156, 0.0185], ["O", 0.5744, 0.3185, 0.9426], ["O", 0.4246, 0.0568, 0.4459], ["O", 0.3345, 0.0272, 0.2244], ["Zr", 0.2639, 0.2231, 0.691], ["O", 0.9901, 0.7206, 0.4352], ["O", 0.8646, 0.2434, 0.4818], ["O", 0.6823, 0.9699, 0.6059], ["Mg", 0.2469, 0.3728, 0.4361], ["Mg", 0.5604, 0.8687, 0.9112], ["Mg", 0.0299, 0.6758, 0.1322], ["O", 0.6696, 0.8744, 0.0561], ["O", 0.4618, 0.5553, 0.905], ["O", 0.5328, 0.536, 0.6124], ["Zr", 0.5239, 0.2146, 0.4987], ["O", 0.7262, 0.4914, 0.7795], ["O", 0.7388, 0.1856, 0.1361], ["O", 0.4347, 0.1324, 0.6591], ["O", 0.7659, 0.8434, 0.31], ["Zr", 0.7062, 0.0566, 0.0104]]}, "structure_after_r2scan": {"lattice_angstrom": [[11.123, -0.013, 0.014], [-0.013, 11.132, 0.175], [0.014, 0.175, 11.12]], "sites_fractional": [["O", 0.8789, 0.0859, 0.3033], ["O", 0.6433, 0.7223, 0.8234], ["Zr", 0.5168, 0.6646, 0.4882], ["Mg", 0.3759, 0.0406, 0.0462], ["Mg", 0.3111, 0.7615, 0.6621], ["O", 0.5389, 0.072, 0.1065], ["O", 0.6466, 0.6191, 0.3345], ["Mg", 0.4902, 0.9736, 0.603], ["Mg", 0.0744, 0.8733, 0.4469], ["O", 0.7917, 0.1827, 0.8881], ["Mg", 0.1767, 0.1578, 0.9544], ["O", 0.3213, 0.6235, 0.5654], ["O", 0.6457, 0.3391, 0.4403], ["Mg", 0.254, 0.0975, 0.3831], ["Mg", 0.5387, 0.4465, 0.3103], ["Mg", 0.3906, 0.3792, 0.9459], ["Zr", 0.0741, 0.001, 0.6701], ["O", 0.9467, 0.9694, 0.5292], ["Mg", 0.226, 0.9074, 0.885], ["O", 0.86, 0.4313, 0.9748], ["O", 0.487, 0.2207, 0.2921], ["O", 0.7032, 0.7332, 0.529], ["Zr", 0.8349, 0.4742, 0.1511], ["Mg", 0.5201, 0.2126, 0.7985], ["O", 0.8795, 0.0148, 0.0549], ["O", 0.4219, 0.5738, 0.3635], ["O", 0.9043, 0.3435, 0.7092], ["Mg", 0.7322, 0.3458, 0.8823], ["O", 0.0202, 0.8426, 0.1661], ["O", 0.5113, 0.8323, 0.2933], ["O", 0.4756, 0.8036, 0.6156], ["O", 0.6518, 0.0908, 0.3904], ["Zr", 0.7592, 0.0859, 0.7337], ["O", 0.2354, 0.7269, 0.1187], ["O", 0.2095, 0.0712, 0.7891], ["Zr", 0.7584, 0.2395, 0.3236], ["Mg", 0.5721, 0.269, 0.1196], ["O", 0.4844, 0.6767, 0.113], ["O", 0.6825, 0.3952, 0.2107], ["O", 0.6535, 0.2342, 0.6655], ["O", 0.3861, 0.3379, 0.767], ["O", 0.3969, 0.3295, 0.5024], ["Mg", 0.3419, 0.2712, 0.1888], ["Zr", 0.6445, 0.7473, 0.1937], ["O", 0.4502, 0.4067, 0.1388], ["O", 0.7151, 0.5998, 0.0478], ["O", 0.8439, 0.5074, 0.4896], ["Zr", 0.7291, 0.8066, 0.6899], ["Zr", 0.8195, 0.6015, 0.8877], ["Mg", 0.0573, 0.4328, 0.6856], ["Zr", 0.7792, 0.3715, 0.5868], ["O", 0.0862, 0.6013, 0.6266], ["Zr", 0.1641, 0.6365, 0.4629], ["O", 0.1595, 0.1265, 0.5484], ["O", 0.1984, 0.993, 0.0328], ["O", 0.1127, 0.0039, 0.3333], ["O", 0.0171, 0.5343, 0.8347], ["Mg", 0.373, 0.4596, 0.6253], ["Mg", 0.7798, 0.9738, 0.4402], ["O", 0.7922, 0.9245, 0.8218], ["Mg", 0.9605, 0.2314, 0.8393], ["O", 0.5966, 0.0464, 0.8543], ["O", 0.1452, 0.4968, 0.3665], ["Zr", 0.183, 0.9007, 0.1978], ["O", 0.2054, 0.2625, 0.3025], ["O", 0.1325, 0.2997, 0.8179], ["O", 0.0349, 0.245, 0.017], ["O", 0.2288, 0.7791, 0.3523], ["O", 0.9128, 0.3237, 0.2427], ["Zr", 0.0586, 0.7058, 0.7655], ["O", 0.2448, 0.4976, 0.9771], ["Mg", 0.9957, 0.1222, 0.4325], ["Mg", 0.887, 0.9348, 0.2147], ["Mg", 0.5548, 0.5224, 0.0541], ["Zr", 0.085, 0.4247, 0.964], ["O", 0.9416, 0.1004, 0.7312], ["O", 0.1991, 0.3783, 0.5996], ["Mg", 0.9261, 0.8882, 0.9443], ["Zr", 0.3401, 0.6715, 0.9783], ["O", 0.037, 0.4956, 0.1236], ["Mg", 0.3676, 0.7019, 0.2523], ["O", 0.9497, 0.7099, 0.9615], ["Mg", 0.0778, 0.3836, 0.2573], ["O", 0.8749, 0.7096, 0.7298], ["O", 0.0555, 0.8866, 0.8226], ["O", 0.1547, 0.839, 0.6101], ["Mg", 0.9192, 0.1736, 0.1313], ["Zr", 0.5067, 0.0219, 0.2868], ["O", 0.8708, 0.6294, 0.2283], ["Mg", 0.571, 0.5666, 0.7716], ["O", 0.3942, 0.8619, 0.943], ["O", 0.2401, 0.7278, 0.8262], ["Zr", 0.8273, 0.6647, 0.4059], ["O", 0.3279, 0.2161, 0.0193], ["O", 0.5722, 0.3136, 0.9423], ["O", 0.4218, 0.0482, 0.4511], ["O", 0.3332, 0.0219, 0.2276], ["Zr", 0.264, 0.227, 0.6873], ["O", 0.9968, 0.7217, 0.4291], ["O", 0.8593, 0.2404, 0.4833], ["O", 0.6801, 0.9738, 0.6071], ["Mg", 0.2446, 0.3689, 0.4319], ["Mg", 0.5668, 0.8612, 0.9137], ["Mg", 0.0284, 0.6757, 0.1277], ["O", 0.6724, 0.8739, 0.0573], ["O", 0.4617, 0.5557, 0.9049], ["O", 0.5385, 0.5333, 0.6063], ["Zr", 0.5214, 0.2097, 0.4978], ["O", 0.7257, 0.4891, 0.7765], ["O", 0.736, 0.1878, 0.1371], ["O", 0.433, 0.1313, 0.6611], ["O", 0.768, 0.8436, 0.3093], ["Zr", 0.7038, 0.0596, 0.0134]]}, "run_times": ["r²SCAN and HSE06 on the channel's crystal in our DFT code (8 atoms): 49 s on 16 vCPUs (AMD EPYC).", "melt, quench and vibrations of the glass with PET-MAD, 6 runs (113 atoms): 1,947 to 2,046 s each on 4 vCPUs (AMD EPYC).", "r²SCAN relaxation of the glass in our DFT code, 6 runs (113 atoms): 136 to 338 s each on 16 vCPUs (AMD EPYC, Intel Xeon).", "levels of the glass in our DFT code, once with HSE06 and twice with dielectric-dependent PBE0, 6 runs (113 atoms): 216 to 600 s each on 16 vCPUs (AMD EPYC, Intel Xeon).", "melt and quench of the insulator on the channel with PET-MAD, 10 runs (237 atoms): 766 to 2,568 s each on 16 vCPUs (AMD EPYC, Intel Xeon).", "r²SCAN relaxation of the stack in our DFT code, 10 runs (237 atoms): 173 to 738 s each on 16 vCPUs (AMD EPYC, Intel Xeon)."]}